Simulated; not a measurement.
{"formula": "C6H8Cl2CuN2", "space_group": "C2/m", "property": "orbital make-up of the electronic states", "method": {"name": "r²SCAN+rVV10, with Löwdin's projections of the states", "program": "our DFT code", "known_error": "In our tests on 61 crystals, our DFT code and VASP agreed within 0.05 eV on a centre and 1 point on a share nine times in ten, but another choice of orbitals often changes a share by 10 to 60% of itself, and typically moves a centre by 0.1 eV, or by 0.3 for an early metal's d and 0.7 for a metal's p."}, "notes": ["Our DFT code projects the states on free atoms' orbitals, made orthogonal by Löwdin's method, and our own script averages over energy, so counts and shares are approximate.", "A shell's centre is the mean energy of the middle 80% of its filled states, over all its element's atoms, and its marks are the means around their 10% and 90% points. Its count includes its share of the bonds, so a formally empty shell has one too.", "Energies are from the valence-band top, and states are counted down to −12 eV. A shell may have gaps between its marks, so its centre is a mean and needn't be a level. Weight in a distant band can pull a mark far out, and the centre too.", "The shares of the highest filled and the lowest empty state are means over any states that are degenerate with them. Those within 0.3 eV can differ, since a flatter band nearby can outweigh that state.", "The rest of the states lies in shells that aren't named, such as most elements' outer s, or in no orbital, as between the atoms. Most metals' empty p shells aren't projected on, so their neighbours' counts and shares take in part of that weight.", "The remaining notes are on the crystal's structure and ground state.", "r²SCAN binds monovalent Cu in halides too weakly against divalent Cu and the metal, by 0.3 to 0.5 eV for each Cu atom in our tests against measurement. So it makes the real CuCl, CuBr and CuI unstable, and halides with less Cu too stable.", "Without a U, the gap in r²SCAN+rVV10 of a compound with moments on an open d shell can be several times too narrow.", "r²SCAN+rVV10 can choose the wrong magnetic order, or give one to a crystal that really has none."], "caution": "Some of these results are doubtful; see the notes after them.", "structure": {"cell": {"a": 12.538, "b": 6.845, "c": 9.427, "beta": 105.69}, "sites": [["N", "8j", 0.0409, 0.2014, 0.3242], ["H", "8j", 0.0647, 0.3584, 0.919], ["H", "8j", 0.1199, 0.1441, 1.0138], ["H", "8j", 0.1662, 0.1813, 0.5196], ["H", "8j", 0.1804, 0.2439, 0.8814], ["Cu", "4i", 0.4574, 0, 0.6646], ["C", "8j", 0.027, 0.1031, 0.7875], ["C", "8j", 0.1019, 0.2178, 0.9077], ["C", "8j", 0.1108, 0.1007, 0.4312], ["Cl", "4i", 0.3134, 0, 0.7646], ["Cl", "4i", 0.3688, 0, 0.3742]], "relaxed_in": "r²SCAN+rVV10", "starting_structure": "a measured one from the Crystallography Open Database"}, "values": {"filled_shells": {"N 2p": {"electrons_per_atom": 3.5, "centre_eV": -5.4, "lower_mark_eV": -10.1, "upper_mark_eV": -2.1}, "H 1s": {"electrons_per_atom": 0.7, "centre_eV": -5.54, "lower_mark_eV": -9.9, "upper_mark_eV": -3.3}, "Cu 3d": {"electrons_per_atom": 9.3, "centre_eV": -2.15, "lower_mark_eV": -4.0, "upper_mark_eV": -0.6}, "C 2p": {"electrons_per_atom": 2.8, "centre_eV": -5.43, "lower_mark_eV": -9.6, "upper_mark_eV": -1.9}, "Cl 3p": {"electrons_per_atom": 5.6, "centre_eV": -1.69, "lower_mark_eV": -3.6, "upper_mark_eV": -0.5}}, "shares_within_0.3_eV_of_the_valence_band_top_percent": {"Cl 3p": 40, "Cu 3d": 28, "N 2p": 18, "C 2p": 6, "H 1s": 1, "the rest": 7}, "shares_within_0.3_eV_of_the_conduction_band_bottom_percent": {"Cu 3d": 52, "Cl 3p": 23, "N 2p": 13, "C 2p": 3, "H 1s": 1, "the rest": 7}, "shares_of_the_highest_filled_state_percent": {"Cl 3p": 40, "Cu 3d": 26, "N 2p": 19, "C 2p": 7, "H 1s": 1, "the rest": 7}, "shares_of_the_lowest_empty_state_percent": {"Cu 3d": 54, "Cl 3p": 22, "N 2p": 12, "C 2p": 3, "H 1s": 1, "the rest": 8}}, "ground_state": {"method": "r²SCAN+rVV10", "program": "our DFT code", "energy_above_hull_meV_per_atom": 241, "magnetic_order": "antiferromagnetic"}, "notes_on_the_results": {"notes": ["What a shell has below the lowest energy that is counted, as in the 2s bands of N, O and F, is left out, so its count can be short. That limit may run through a band here, so the marks and centres of N 2p may depend on it."]}, "run_times": {"this_property": ["Our DFT code, r²SCAN+rVV10 single point with density of states (76 atoms, 36 k-points, 240-point k-mesh for the density of states, spin-polarised): 8.8 min on 16 vCPUs (AMD EPYC)."]}}